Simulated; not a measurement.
{"formula": "ZrTiSi4", "space_group": "Amm2", "property": "Bader charges", "method": {"name": "r²SCAN, with Bader's analysis of the density", "program": "our DFT code", "known_error": "In our tests on over 100 crystals, our DFT code's and VASP's mean charges of an element differed by 0.01 e in the median, and by about 0.3 e at most, in perchlorates, where our DFT code's match a calculation with all the electrons."}, "notes": ["Sites are numbered by element in the order of the structure's list, and are given only where an element's atoms differ by 0.05 e or more.", "A Bader charge is not an oxidation state: in a salt it's usually smaller, and in an alloy it also counts how the atoms share the space.", "Our own script averages the atoms' charges, and gives any maximum of the density on a bond between two like atoms of a non-metal or metalloid to those atoms.", "Electrons between the atoms, as in an electride, count as an atom's unless the density has a maximum there."], "structure": {"cell": {"a": 3.612, "b": 3.604, "c": 14.27}, "sites": [["Zr", "2a", 0, 0, 0], ["Ti", "2b", 0.5, 0, 0.21], ["Si", "2a", 0, 0, 0.3495], ["Si", "2a", 0, 0, 0.6705], ["Si", "2b", 0.5, 0, 0.5615], ["Si", "2b", 0.5, 0, 0.8494]], "relaxed_in": "r²SCAN", "starting_structure": "a calculated one from the Open Quantum Materials Database"}, "values": {"mean_charges_e": {"Zr": 1.41, "Ti": 1.27, "Si": -0.67}, "charges_of_unlike_sites_e": {"Si1": -0.52, "Si2": -0.71, "Si3": -0.93, "Si4": -0.52}, "mean_basin_volumes_Å3": {"Zr": 13.6, "Ti": 10.0, "Si": 17.3}}, "ground_state": {"method": "r²SCAN", "program": "our DFT code", "energy_above_hull_meV_per_atom": 11, "magnetic_order": "none"}, "run_times": {"this_property": ["Our DFT code, r²SCAN single point with Bader charges (6 atoms, 1,080 k-points): 23 s on 4 vCPUs (AMD EPYC)."]}}